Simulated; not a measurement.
{"formula": "Au3In", "space_group": "Pmmn", "property": "vacancy", "of": {"defect": "Au vacancy", "site": ["Au", "4e", 0.25, 0.0016, 0.6651], "charge": 0}, "method": {"name": "r²SCAN supercell, relaxed in a fixed cell", "program": "dft", "known_error": "In 25 pure metals the vacancy's energy was 0.3 eV from the measured one on average and up to 1.1 eV off; no alloy or metallic compound was checked, and of magnetic compounds only two oxides, whose O vacancies were 0.3 and 0.9 eV too high."}, "notes": ["It is in a supercell of 64 atoms that repeats every 11.2 Å.", "Its cell was run without spin, so no moment was looked for.", "In the compound the chemical potential of Au is at most its element's, and wherever it is lower, the vacancy costs less by as much.", "An element's sites are numbered in the order in which the structure lists them.", "The values leave out spin–orbit coupling."], "caution": "The crystal's structure or ground state is in some doubt; see the notes after the results.", "values": {"formation_energy_with_its_atom_put_in_its_element_eV": 0.19, "the_same_with_no_atom_moved_eV": 0.41, "element_as": "fcc Au (space group Fm-3m)", "change_of_net_moment_muB": null}, "structure": {"origin_choice": 2, "cell": {"a": 4.745, "b": 6.01, "c": 5.157}, "sites": [["Au", "2a", 0.25, 0.25, 0.1612], ["Au", "4e", 0.25, 0.0016, 0.6651], ["In", "2b", 0.25, 0.75, 0.1707]], "relaxed_in": "r²SCAN", "starting_structure": "a measured one from the Crystallography Open Database"}, "ground_state": {"method": "r²SCAN", "program": "dft", "energy_above_hull_meV_per_atom": 1, "magnetic_order": "none"}, "notes_on_the_results": {"notes": ["Of the sites that DFT relaxed, the cheapest is Au2.", "Relaxing moves the nearest atoms: 8 Au by 0.06 Å inwards on average; 4 In by 0.13 Å inwards on average.", "A learned potential (PET-OMat) gave DFT its first guesses, and found no other low minimum by pushing the atoms around this vacancy. Also relaxed: Au1, 0.05 eV higher (its largest move is In's 0.12 Å).", "The remaining notes are on the crystal's structure and ground state.", "Learned potentials relaxed some other structures of this formula and put them higher, and DFT didn't calculate them, so one may still be lower."]}, "run_times": {"this_property": ["The learned potential PET-OMat, relaxations of a supercell with a vacancy (63 atoms, 2 defect positions): 35 s on 16 vCPUs (AMD EPYC).", "r²SCAN relaxation in a fixed cell, 3 runs (16 k-points): from 46 s (63 atoms, 3 steps) to 67 s (63 atoms, 4 steps) on 16 vCPUs (AMD EPYC), summing to 2.9 min.", "r²SCAN single point, 5 runs: from 11 s (8 atoms, 1,000 k-points) to 3.4 min (63 atoms, 5×5×5 k-mesh) on 16 vCPUs (AMD EPYC), summing to 7.5 min.", "r²SCAN single point (8 atoms, 128 k-points): 9 s on 4 vCPUs (AMD EPYC).", "Together these used 2.9 vCPU-hours.", "Its runs, timed or not, include those on the perfect crystal, but not any shared ones behind its element's energy."]}}